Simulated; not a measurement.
{"formula": "Mn2Fe3W(PO4)6", "space_group": "R3", "property": "relaxed structure and formation energy", "method": {"name": "r²SCAN+U (U = 1.7 eV on Mn, 2.5 eV on Fe and 3 eV on W)", "program": "dft", "known_error": "On oxides and halides with a U in our tests, it missed measured formation enthalpies by 0.03 eV per atom and volumes by 1% on average. Its competing phases and elements may have used any of our builds. Put on one zero, their energies agreed within 0.13 meV per atom in nine of ten, but about one magnetic run in fifty ended in another state."}, "notes": ["A learned potential took the relaxation's first steps, and DFT finished it. No distortion of lower symmetry was looked for, except any that an order of spins or orbitals brings, so the crystal may be unstable against one.", "The values with spin–orbit coupling rest on a further run, with no atom moved and the spins started along c. All the others leave it out.", "The hull is built from a list of measured and predicted phases of these elements, in the same method. Most of those were relaxed by a learned potential and then loosely by DFT, which in a few left the potential's cell as it was.", "The energies of the metals with a U, and of O₂, F₂ and Cl₂, each have a shift that is fitted to measured formation enthalpies.", "A label such as Mn1 counts that element's sites, in the structure's order.", "The formation energy is relative to Mn's fitted energy, Fe's fitted energy, W's fitted energy, black P (measured enthalpies usually start from red P or else from white P, which lies higher) and O₂'s fitted energy.", "Our list of phases has no other structure of this formula, so none was compared.", "The relaxed crystal is itself among the listed phases, one from the Materials Project.", "The formation energy isn't corrected for spin–orbit coupling.", "The gap in r²SCAN+U may be too narrow, but a U on Mo or W can also open a gap in a crystal that is really a metal.", "The magnetic orders were compared without spin–orbit coupling, which is strong on W, and can change which is lowest.", "r²SCAN+U can choose the wrong magnetic order, or give one to a crystal that really has none."], "caution": "Some of these results are doubtful; see the notes after them.", "values": {"formation_energy_eV_per_atom": -2.292, "energy_above_hull_meV_per_atom": 15, "band_gap_eV": 1.91, "gap_is_direct": true, "least_direct_gap_eV": 1.91, "density_g_per_cm3": 3.81, "volume_Å3_per_atom": 12.47, "magnetic_order": "ferrimagnetic", "kind_of_order_is_decided_in_this_method": true, "net_moment_μB_per_formula_unit": 4.0, "band_gap_with_spin_orbit_eV": 1.82, "dimensions_of_bonding": 3, "is_polar": true, "nearest_neighbours_Å": {"P–O": 1.5, "Fe–O": 1.91, "W–O": 1.92, "Mn–O": 2.18}, "neighbours": {"Mn1": "6 O (3 at 2.18 and 3 at 2.32 Å)", "Mn2": "6 O (3 at 2.21 and 3 at 2.22 Å)", "Fe1, Fe2 and Fe3": "6 O at 1.91 to 2.10 Å [FeO₆ octahedron, angles 78 to 99°]", "W": "6 O (3 at 1.92 and 3 at 2.01 Å) [WO₆ octahedron, angles 81 to 97°]", "P1 and P2": "4 O at 1.50 to 1.59 Å", "O1": "1 P at 1.58 Å and 1 W at 1.92 Å (P–O–W 154°)", "O2": "1 P at 1.59 Å, 1 W at 2.01 Å (P–O–W 136°) and 1 Mn at 2.32 Å", "O3, O7 and O8": "1 P at 1.53 Å, 1 Fe at 2.06 to 2.10 Å and 1 Mn at 2.18 to 2.22 Å", "O4, O5 and O6": "1 P at 1.50 to 1.51 Å and 1 Fe at 1.91 to 1.94 Å (P–O–Fe 151 to 155°)"}, "shortest_distances_of_other_pairs_Å": {"Mn–Fe": 2.99, "Mn–W": 3.09}, "lowest_mixture_of_other_formulas": [{"formula": "Mn2P2O7", "space_group": "C2/m", "share_of_atoms": 0.306, "formation_energy_eV_per_atom": -2.459}, {"formula": "Fe7(PO4)6", "space_group": "P-1", "share_of_atoms": 0.257, "formation_energy_eV_per_atom": -2.199, "structure_is_from": "the Materials Project"}, {"formula": "W2O3(PO4)2", "space_group": "Pnma", "share_of_atoms": 0.208, "formation_energy_eV_per_atom": -2.304, "structure_is_from": "the Materials Project"}, {"formula": "Fe3(P2O7)2", "space_group": "Pnma", "share_of_atoms": 0.146, "formation_energy_eV_per_atom": -2.247, "structure_is_from": "the Materials Project"}, {"formula": "FePO4", "space_group": "P-1", "share_of_atoms": 0.083, "formation_energy_eV_per_atom": -2.197, "structure_is_from": "the Materials Project"}], "energy_above_that_mixture_meV_per_atom": 15}, "structure": {"cell": {"a": 8.617, "c": 20.95}, "sites": [["Mn", "3a", 0, 0, -0.0011], ["Mn", "3a", 0, 0, 0.4965], ["Fe", "3a", 0, 0, 0.1414], ["Fe", "3a", 0, 0, 0.3507], ["Fe", "3a", 0, 0, 0.6407], ["W", "3a", 0, 0, 0.8514], ["P", "9b", 0.0043, 0.711, 0.2452], ["P", "9b", 0.0373, 0.3694, 0.4107], ["O", "9b", 0.0056, 0.1958, 0.806], ["O", "9b", 0.0145, 0.8327, 0.9146], ["O", "9b", 0.0224, 0.1862, 0.4197], ["O", "9b", 0.1394, 0.6697, 0.8515], ["O", "9b", 0.14, 0.6739, 0.9726], ["O", "9b", 0.1424, 0.4692, 0.3526], ["O", "9b", 0.1675, 0.6854, 0.2405], ["O", "9b", 0.1672, 0.4815, 0.74]], "relaxed_in": "r²SCAN+U (U = 1.7 eV on Mn, 2.5 eV on Fe and 3 eV on W)", "before_relaxation": {"source": "a calculated one from the Materials Project", "space_group": "R3", "cell": {"a": 8.692, "c": 21.269}, "sites": [["Mn", "3a", 0, 0, 0], ["Mn", "3a", 0, 0, 0.4961], ["Fe", "3a", 0, 0, 0.1417], ["Fe", "3a", 0, 0, 0.3507], ["Fe", "3a", 0, 0, 0.6401], ["W", "3a", 0, 0, 0.8518], ["P", "9b", 0.0048, 0.7121, 0.2453], ["P", "9b", 0.0382, 0.3703, 0.4101], ["O", "9b", 0.0055, 0.1968, 0.8051], ["O", "9b", 0.0151, 0.8327, 0.9154], ["O", "9b", 0.0233, 0.1868, 0.4185], ["O", "9b", 0.1391, 0.6697, 0.8521], ["O", "9b", 0.1401, 0.6728, 0.972], ["O", "9b", 0.1409, 0.4692, 0.3521], ["O", "9b", 0.1665, 0.6836, 0.2407], ["O", "9b", 0.1675, 0.4809, 0.741]]}}, "notes_on_the_results": {"notes": ["Through its 6 O, Mn1 shares faces with 1 Fe and 1 W, and corners with 6 P. Through its 6 O, Mn2 shares faces with 2 Fe, and corners with 6 P. Through its 6 O, each Fe shares a face with 1 Mn, and corners with 6 P. Through its 6 O, W shares a face with 1 Mn, and corners with 6 P. Through its 4 O, each P shares corners with 2 Mn, 3 Fe and 1 W.", "The FePO₄ in the mixture lies 17 meV per atom below a measured form, which is in space group P3_121 (COD 1518115).", "Occupations of the d shells' natural orbitals, out of 1 for each spin, with U = 2.5 eV on Fe and 1.7 eV on Mn and 3 eV on W: Mn1, majority 1.00 × 2, 0.99 × 3 and minority 0.07 × 2, 0.02 × 3; Mn2, majority 1.00 × 2, 0.99 × 3 and minority 0.07 × 2, 0.02 × 3; Fe1, majority 1.00, 0.99 × 4 and minority 0.21 × 2, 0.10 × 2, 0.07; Fe2, majority 1.00, 0.99 × 4 and minority 0.21 × 2, 0.10 × 2, 0.07. Other sites are left out.", "The electrons with a U may settle in several states, and this is the lowest that a search found in this cell.", "The band gap is direct, at the zone-boundary point k = (0, 0.5, 1). Both edges of the gap belong to the minority spin. The conduction bands are as low at Γ, to within 0.01 eV. Here k is in the reciprocal axes of the conventional cell."]}, "run_times": {"relaxation_and_ground_state": ["The learned potential PET-OMat, first guess at the structure, which DFT may not use (36 atoms): 17 s on 4 vCPUs (AMD EPYC).", "r²SCAN+U single point, 32 runs (spin-polarised): from 24 s (36 atoms, 16 k-points, light settings) to 5.2 min (72 atoms, 16 k-points, light settings) on 4 vCPUs, summing to 43 min.", "r²SCAN+U single point, 52 runs (spin-polarised): from 12 s (36 atoms, 3×3×3 k-mesh, light settings) to 81 s (36 atoms, 98 k-points) on 16 vCPUs, summing to 22 min.", "r²SCAN+U single point, 4 runs (spin-polarised): from 4 s (72 atoms, 16 k-points, light settings) to 4 s (36 atoms, 98 k-points) on one H100 GPU, summing to 16 s.", "r²SCAN+U search for the lowest filling of the orbitals, 2 runs (36 atoms, 9 k-points, spin-polarised, light settings): 32 s to 7.6 min each on 4 vCPUs (Intel Xeon 6975P-C).", "r²SCAN+U relaxation (36 atoms, 3×3×3 k-mesh, spin-polarised, 6 steps): 99 s on 4 vCPUs (Intel Xeon Platinum 8375C).", "r²SCAN+U relaxation (36 atoms, 3×3×3 k-mesh, spin-polarised, 6 steps): 30 s on 16 vCPUs (AMD EPYC).", "r²SCAN+U relaxation (72 atoms, 12 k-points, spin-polarised, 6 steps): 7 s on one H100 GPU.", "r²SCAN+U single point with band energies (36 atoms, 98 k-points, bands at 44 k-points, spin-polarised): 6 s on one H100 GPU.", "r²SCAN+U single point with band energies, 2 runs (36 atoms, spin-polarised): 22 s (16 k-points, bands at 14 k-points) and 43 s (98 k-points, bands at 50 k-points) on 16 vCPUs (AMD EPYC).", "r²SCAN+U+SOC single point with band energies (36 atoms, 16 k-points, bands at 14 k-points): 2.9 min on 16 vCPUs (AMD EPYC).", "Together these used 11 vCPU-hours and 29 s of an H100."]}}